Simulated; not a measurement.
{"formula": "C10H10F2O6", "space_group": "P-1", "property": "spin–orbit splittings at the band edges", "method": {"name": "r²SCAN with spin–orbit coupling", "program": "dft", "known_error": "In our tests on 11 semiconductors with no atom heavier than tellurium, r²SCAN's split-off energies were typically 5% under the measured ones (in Carrier and Wei, arXiv:cond-mat/0403409), while its gaps are usually too narrow, and its spin splittings have had only one test against measurement (Sakano et al., arXiv:1205.3005)."}, "notes": ["The bands, and so the gap, were made self-consistent with spin–orbit coupling, with no atom moved.", "The crystal has an inversion, which with time reversal keeps every level twofold, so no band's spins are split.", "Coordinates of k are in the reciprocal axes of the conventional cell.", "The remaining notes are on the crystal's structure and ground state.", "In a crystal of molecules, the gap in r²SCAN+rVV10 was typically 35 to 45% narrower than by G₀W₀ in our tests."], "structure": {"cell": {"a": 7.257, "b": 7.378, "c": 9.942, "alpha": 76.73, "beta": 77.93, "gamma": 87.95}, "sites": [["C", "2i", 0.0602, 0.3359, 0.2465], ["C", "2i", 0.0659, 0.986, 0.7409], ["C", "2i", 0.1149, 0.7807, 0.7446], ["C", "2i", 0.1811, 0.0832, 0.8111], ["C", "2i", 0.1844, 0.5782, 0.3229], ["C", "2i", 0.2139, 0.6927, 0.8657], ["C", "2i", 0.2324, 0.9534, 0.5248], ["C", "2i", 0.3276, 0.4849, 0.4049], ["C", "2i", 0.3234, 0.0042, 0.8675], ["C", "2i", 0.3819, 0.8069, 0.8705], ["H", "2i", 0.0852, -0.0033, 0.2257], ["H", "2i", 0.1131, 0.688, 0.3696], ["H", "2i", 0.1464, 0.2276, 0.8103], ["H", "2i", 0.2461, 0.6312, 0.2115], ["H", "2i", 0.2646, 0.4382, 0.5167], ["H", "2i", 0.3922, 0.3671, 0.3648], ["H", "2i", 0.4067, 0.0833, 0.9136], ["H", "2i", 0.4378, 0.5873, 0.3939], ["H", "2i", 0.4327, 0.3312, 0.0344], ["H", "2i", 0.492, 0.8039, 0.7772], ["O", "2i", 0.0285, 0.4508, 0.3319], ["O", "2i", 0.1132, 0.066, 0.5881], ["O", "2i", 0.205, 0.3205, 0.1645], ["O", "2i", 0.2487, 0.7887, 0.6155], ["O", "2i", 0.3129, 0.9902, 0.4037], ["O", "2i", 0.4474, 0.7256, 0.9946], ["F", "2i", 0.0856, 0.6742, 0.9894], ["F", "2i", 0.2688, 0.5174, 0.853]], "relaxed_in": "r²SCAN+rVV10", "starting_structure": "a measured one from the Crystallography Open Database"}, "values": {"r²SCAN_gap_without_the_coupling_eV": 4.9, "r²SCAN_gap_with_the_coupling_eV": 4.9, "valence_top_at": "near k = (0.12, 0.12, −0.04)", "conduction_bottom_at": "near k = (−0.46, 0.46, 0.04)", "valence_spin_splitting_meV": 0, "valence_spin_splitting_coefficient_α_eV_Å": 0, "conduction_spin_splitting_meV": 0, "conduction_spin_splitting_coefficient_α_eV_Å": 0}, "ground_state": {"method": "r²SCAN+rVV10", "program": "dft", "energy_above_hull_meV_per_atom": 267, "magnetic_order": "none"}, "notes_on_the_results": {"notes": ["Without the coupling, neither edge is a threefold level that lies clear of the other bands, so no split-off energy is given.", "The remaining notes are on the crystal's structure and ground state.", "Its volume ends 5% smaller than in the measured structure from which it began. The calculation leaves out thermal and zero-point expansion."]}, "run_times": {"this_property": ["r²SCAN single point, 2 runs (56 atoms): 10 s (24 k-points) and 32 s (75 k-points) on 16 vCPUs (Intel Xeon).", "r²SCAN single point with band energies, 3 runs (56 atoms, 24 k-points): from 12 s (bands at 15 k-points) to 36 s (bands at 75 k-points) on 16 vCPUs, summing to 68 s.", "r²SCAN+SOC single point with band energies (56 atoms, 24 k-points, with a search for the band edges over many further k-points): 39 s on 16 vCPUs (Intel Xeon).", "Together these used 40 vCPU-minutes."]}}